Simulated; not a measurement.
{"formula": "Li4CuNBr2", "space_group": "Immm", "property": "relaxed structure and formation energy", "method": {"name": "r²SCAN", "program": "dft", "known_error": "On compounds other than oxides and halides in our tests, it missed measured formation enthalpies by 0.06 eV per atom and volumes by 1.6% on average. Its competing phases and elements may have used any of our builds. Put on one zero, their energies agreed within 0.13 meV per atom in nine of ten, but about one magnetic run in fifty ended in another state."}, "notes": ["A learned potential took the relaxation's first steps, and DFT finished it. No distortion of lower symmetry was looked for, except any that an order of spins or orbitals brings, so the crystal may be unstable against one.", "The hull is built from a list of measured and predicted phases of these elements, in the same method. Most of those were relaxed by a learned potential and then loosely by DFT, which in a few left the potential's cell as it was.", "In our tests the cohesive energies of 22 transition metals missed by 0.4 eV per atom on average, and a compound carries its elements' errors in proportion.", "The formation energy is relative to bcc Li, fcc Cu, N₂ molecules and solid Br₂.", "Our list of phases has no other structure of this formula, so none was compared.", "r²SCAN puts Cu's and Ag's filled d levels too high, so such a compound's gap is typically 0.6 to 1.1 eV too narrow, and can close."], "structure": {"cell": {"a": 3.676, "b": 6.277, "c": 11.928}, "sites": [["Li", "8l", 0, 0.2855, 0.3782], ["Cu", "2a", 0, 0, 0], ["N", "2b", 0, 0.5, 0.5], ["Br", "4j", 0.5, 0, 0.3204]], "relaxed_in": "r²SCAN", "before_relaxation": {"source": "a calculated one, made by putting other elements into a structure from the Materials Project or the Crystallography Open Database and relaxing it with the learned potential PET-OMat", "space_group": "Immm", "cell": {"a": 3.694, "b": 6.298, "c": 12.051}, "sites": [["Li", "8l", 0, 0.2853, 0.3784], ["Cu", "2a", 0, 0, 0], ["N", "2b", 0, 0.5, 0.5], ["Br", "4j", 0.5, 0, 0.3191]]}}, "values": {"formation_energy_eV_per_atom": -1.036, "energy_above_hull_meV_per_atom": 20, "cohesive_energy_eV_per_atom": 3.24, "band_gap_eV": 1.45, "gap_is_direct": false, "least_direct_gap_eV": 1.5, "density_g_per_cm3": 3.2, "volume_Å3_per_atom": 17.2, "magnetic_order": "none", "dimensions_of_bonding": 3, "is_polar": false, "nearest_neighbours_Å": {"Cu–N": 1.84, "Li–N": 1.98, "Li–Br": 2.66}, "neighbours": {"Li": "1 N at 1.98 Å, 3 Br (2 at 2.66 and 1 at 2.73 Å), 1 Li at 2.69 Å and 2 Cu at 2.70 Å [LiNBr₃, with angles of 87, 96, 108 and 130°]", "Cu": "2 N at 1.84 Å (180° apart)", "N": "2 Cu at 1.84 Å and 4 Li at 1.98 Å", "Br": "6 Li (4 at 2.66 and 2 at 2.73 Å)"}, "shortest_distances_of_other_pairs_Å": {"Cu–Cu": 3.68}, "lowest_mixture_of_other_formulas": [{"formula": "LiBr", "space_group": "P6_3mc", "share_of_atoms": 0.5, "formation_energy_eV_per_atom": -1.743, "structure_is_from": "the Materials Project"}, {"formula": "Li2CuN", "space_group": "Pnma", "share_of_atoms": 0.5, "formation_energy_eV_per_atom": -0.369, "structure_is_from": "Alexandria"}], "energy_above_that_mixture_meV_per_atom": 20}, "notes_on_the_results": {"notes": ["Through its 1 N and 3 Br, Li shares edges with 4 Li, and corners with 10 Li (Li–N/Br–Li 87 to 180°). That count leaves out Cu.", "The LiBr in the mixture lies 7 meV per atom below its usual form, which is in space group Fm-3m (COD 9008664).", "No moments survive from a start with parallel spins.", "The band gap is indirect, from the zone-boundary point k = (0.5, 0, 0.5) to Γ. The least direct gap lies at the zone-boundary point k = (0.5, 0, 0.5). Here k is in the reciprocal axes of the conventional cell."]}, "run_times": {"relaxation_and_ground_state": ["r²SCAN single point, 2 runs (8 atoms): 14 s (300 k-points) and 15 s (64 k-points, spin-polarised) on 4 vCPUs (Intel Xeon).", "r²SCAN relaxation (8 atoms, 64 k-points, 5 steps): 18 s on 4 vCPUs (Intel Xeon).", "r²SCAN single point with band energies, 2 runs (8 atoms, 64 k-points): 11 s (bands at 21 k-points) and 18 s (bands at 97 k-points) on 4 vCPUs (Intel Xeon).", "Together these used 5.1 vCPU-minutes."]}}